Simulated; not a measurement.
{"series": "Responses to fields and strains: Hf0.5Zr0.5O2 with 2n Gd on cation sites, n Ge on cation sites and n anion vacancies, in a cell of 32 formula units, stress-free", "what_changes": "the number n", "about": "These values are gathered from the members' own records, and the series may have further members that aren't given here. A pair of members is compared in the methods that have both. The methods disagree on it if two put it in opposite orders, each by more than any stated margin, and it's otherwise too close to tell if one is within that margin. Signs are counted likewise. A percentage is null where the mean size is within the margin. Agreement between methods doesn't show that they're right.", "quantities": [{"quantity": "the polar phase's mean static permittivity", "methods_and_checks": ["DFT, for one domain at 0 K, from structures that the learned potential PET-MAD proposed. Each functional has its own relaxations. Against measurements, the static permittivity of stress-free cells in r²SCAN+rVV10 had errors of −31 to +145% (8 values) in HfO2 and its alloys and −11 to +27% (6 values) in ZrO2 and its alloys."], "members": [{"member": "n = 0 (Hf16Zr16O64)", "r²SCAN+rVV10": 22.9, "r²SCAN": 23.6, "PBEsol": 24.2, "LDA": 22.7, "HSE06": 22.7}, {"member": "n = 1 (Zr15Hf14Gd2GeO63)", "r²SCAN+rVV10": 24.6, "r²SCAN": 25.1, "PBEsol": 26.2, "LDA": 25.1, "HSE06": 24.1}, {"member": "n = 2 (Hf13Zr13Gd4Ge2O62)", "r²SCAN+rVV10": 23.6, "r²SCAN": 24.2, "PBEsol": 25.0, "LDA": 24.1, "HSE06": 23.3}], "agreement": {"margin": 0.2, "all methods": {"on_each_member's_sign": {"agree": 3, "disagree": 0}, "on_each_pair's_order": {"agree": 3, "disagree": 0}}, "r²SCAN against r²SCAN+rVV10": {"on_each_member's_sign": {"agree": 3, "disagree": 0}, "on_each_pair's_order": {"agree": 3, "disagree": 0}, "mean_difference": 0.6, "mean_absolute_difference_as_percent_of_the_mean_size": 2.5, "mean_absolute_difference_in_changes_between_members_as_percent_of_their_mean_size": 11.8}, "PBEsol against r²SCAN+rVV10": {"on_each_member's_sign": {"agree": 3, "disagree": 0}, "on_each_pair's_order": {"agree": 3, "disagree": 0}, "mean_difference": 1.43, "mean_absolute_difference_as_percent_of_the_mean_size": 6.0, "mean_absolute_difference_in_changes_between_members_as_percent_of_their_mean_size": 17.6}, "LDA against r²SCAN+rVV10": {"on_each_member's_sign": {"agree": 3, "disagree": 0}, "on_each_pair's_order": {"agree": 3, "disagree": 0}, "mean_difference": 0.267, "mean_absolute_difference_as_percent_of_the_mean_size": 1.7, "mean_absolute_difference_in_changes_between_members_as_percent_of_their_mean_size": 41.2}, "HSE06 against r²SCAN+rVV10": {"on_each_member's_sign": {"agree": 3, "disagree": 0}, "on_each_pair's_order": {"agree": 3, "disagree": 0}, "mean_difference": -0.333, "mean_absolute_difference_as_percent_of_the_mean_size": 1.4, "mean_absolute_difference_in_changes_between_members_as_percent_of_their_mean_size": 17.6}}}, {"quantity": "the polar phase's e33, in C/m²", "methods_and_checks": ["DFT, for one domain at 0 K, from structures that the learned potential PET-MAD proposed. Each functional has its own relaxations. Signs are for an axis along the polarisation, as counted from the fluorite structure. This quantity wasn't checked against measurements in HfO2 or ZrO2."], "members": [{"member": "n = 0 (Hf16Zr16O64)", "r²SCAN+rVV10": -1.52, "r²SCAN": -1.37, "PBEsol": -1.44, "LDA": -1.61, "HSE06": -1.35}, {"member": "n = 1 (Zr15Hf14Gd2GeO63)", "r²SCAN+rVV10": -1.15, "r²SCAN": -0.9, "PBEsol": -1.19, "LDA": -1.38, "HSE06": -0.8}, {"member": "n = 2 (Hf13Zr13Gd4Ge2O62)", "r²SCAN": -0.55, "PBEsol": -0.6, "LDA": -0.7, "HSE06": -0.49}]}, {"quantity": "the polar phase's d33 with its plane clamped, in pm/V", "methods_and_checks": ["DFT, for one domain at 0 K, from structures that the learned potential PET-MAD proposed. Each functional has its own relaxations. Signs are for an axis along the polarisation, as counted from the fluorite structure. This quantity wasn't checked against measurements in HfO2 or ZrO2."], "members": [{"member": "n = 0 (Hf16Zr16O64)", "r²SCAN+rVV10": -3.88, "r²SCAN": -3.48, "PBEsol": -3.82, "LDA": -4.16, "HSE06": -3.32}, {"member": "n = 1 (Zr15Hf14Gd2GeO63)", "r²SCAN+rVV10": -2.96, "r²SCAN": -2.28, "PBEsol": -3.31, "LDA": -3.61, "HSE06": -1.96}, {"member": "n = 2 (Hf13Zr13Gd4Ge2O62)", "r²SCAN": -1.67, "PBEsol": -1.82, "LDA": -1.97, "HSE06": -1.48}]}, {"quantity": "the tetragonal phase's mean static permittivity", "methods_and_checks": ["DFT, for one domain at 0 K, from structures that the learned potential PET-MAD proposed. Each functional has its own relaxations. Against measurements, the static permittivity of stress-free cells in r²SCAN+rVV10 had errors of −31 to +145% (8 values) in HfO2 and its alloys and −11 to +27% (6 values) in ZrO2 and its alloys."], "members": [{"member": "n = 0 (Hf16Zr16O64)", "r²SCAN+rVV10": 60.2, "r²SCAN": 77.3, "PBEsol": 63.4, "LDA": 46.2, "HSE06": 62.9}, {"member": "n = 1 (Zr15Hf14Gd2GeO63)", "r²SCAN+rVV10": 35.2, "r²SCAN": 40.1, "PBEsol": 37.6, "LDA": 33.5, "HSE06": 36.5}, {"member": "n = 2 (Hf13Zr13Gd4Ge2O62)", "note": "In r²SCAN+rVV10, r²SCAN and HSE06 the tetragonal cell has distorted with the cell's own period, and only 56 to 77% of the Hf and Zr that could have eight bonds keep them. That can halve its permittivity.", "r²SCAN+rVV10": 35.2, "r²SCAN": 33.3, "PBEsol": 37.5, "LDA": 32.1, "HSE06": 31.0}], "agreement": {"margin": 0.5, "all methods": {"on_each_member's_sign": {"agree": 3, "disagree": 0}, "on_each_pair's_order": {"agree": 2, "disagree": 0, "too_close_to_tell": 1}}, "r²SCAN against r²SCAN+rVV10": {"on_each_member's_sign": {"agree": 3, "disagree": 0}, "on_each_pair's_order": {"agree": 2, "disagree": 0, "too_close_to_tell": 1}, "mean_difference": 6.7, "mean_absolute_difference_as_percent_of_the_mean_size": 18.3, "mean_absolute_difference_in_changes_between_members_as_percent_of_their_mean_size": 76.0}, "PBEsol against r²SCAN+rVV10": {"on_each_member's_sign": {"agree": 3, "disagree": 0}, "on_each_pair's_order": {"agree": 2, "disagree": 0, "too_close_to_tell": 1}, "mean_difference": 2.63, "mean_absolute_difference_as_percent_of_the_mean_size": 6.0, "mean_absolute_difference_in_changes_between_members_as_percent_of_their_mean_size": 3.6}, "LDA against r²SCAN+rVV10": {"on_each_member's_sign": {"agree": 3, "disagree": 0}, "on_each_pair's_order": {"agree": 2, "disagree": 0, "too_close_to_tell": 1}, "mean_difference": -6.27, "mean_absolute_difference_as_percent_of_the_mean_size": 14.4, "mean_absolute_difference_in_changes_between_members_as_percent_of_their_mean_size": 49.2}, "HSE06 against r²SCAN+rVV10": {"on_each_member's_sign": {"agree": 3, "disagree": 0}, "on_each_pair's_order": {"agree": 2, "disagree": 0, "too_close_to_tell": 1}, "mean_difference": -0.0667, "mean_absolute_difference_as_percent_of_the_mean_size": 6.3, "mean_absolute_difference_in_changes_between_members_as_percent_of_their_mean_size": 27.6}}}, {"quantity": "the monoclinic phase's mean static permittivity", "methods_and_checks": ["DFT, for one domain at 0 K, from structures that the learned potential PET-MAD proposed. Each functional has its own relaxations. Against measurements, the static permittivity of stress-free cells in r²SCAN+rVV10 had errors of −31 to +145% (8 values) in HfO2 and its alloys and −11 to +27% (6 values) in ZrO2 and its alloys."], "members": [{"member": "n = 0 (Hf16Zr16O64)", "r²SCAN+rVV10": 18.5, "r²SCAN": 18.8, "PBEsol": 19.4, "LDA": 18.5, "HSE06": 18.1}, {"member": "n = 1 (Zr15Hf14Gd2GeO63)", "r²SCAN": 18.9, "PBEsol": 19.3, "LDA": 18.3, "HSE06": 18.3}, {"member": "n = 2 (Hf13Zr13Gd4Ge2O62)", "note": "Its own record lists a doubt. In r²SCAN+rVV10 the monoclinic cell would deform if it were wholly free, so its permittivity is only that of a held cell. The other methods weren't tested for that.", "PBEsol": 19.0, "LDA": 18.0, "HSE06": 18.1}]}]}